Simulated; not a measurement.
{"formula": "C14H14N4O7", "space_group": "P2_1", "property": "electric field gradients and quadrupole couplings", "method": {"name": "r²SCAN+rVV10", "program": "dft", "known_error": "In our tests on 74 crystals, 83 quadrupole couplings of various elements lay typically 10% from the measured ones, and within 25% four times in five, though small ones can be far off."}, "notes": ["The gradients are for atoms at rest. Vzz is the tensor's principal value of largest size. A coupling is the size of eQVzz/h, for the isotope's tabulated quadrupole moment Q (Stone, IAEA, INDC(NDS)-0833, 2021). A site's number counts its element's sites in the structure's order.", "Our tests had no ²H, and no ¹⁴N in a molecule. Where water or a CH₃, NH₃ or NH₄ group turns, a measured coupling is an average, and can be far smaller."], "caution": "Some of these results are doubtful; see the notes after them.", "values": {"sites": {"C1": {"Vzz_1e21_V_per_m2": 2.62, "asymmetry": 0.52}, "C2": {"Vzz_1e21_V_per_m2": 3.58, "asymmetry": 0.63}, "C3": {"Vzz_1e21_V_per_m2": 1.96, "asymmetry": 0.92}, "C4": {"Vzz_1e21_V_per_m2": 1.01, "asymmetry": 0.6}, "C5": {"Vzz_1e21_V_per_m2": 3.53, "asymmetry": 0.96}, "C6": {"Vzz_1e21_V_per_m2": 3.42, "asymmetry": 0.28}, "C7": {"Vzz_1e21_V_per_m2": 2.67, "asymmetry": 0.7}, "C8": {"Vzz_1e21_V_per_m2": 2.09, "asymmetry": 0.61}, "C9": {"Vzz_1e21_V_per_m2": -3.14, "asymmetry": 0.97}, "C10": {"Vzz_1e21_V_per_m2": 3.59, "asymmetry": 0.33}, "C11": {"Vzz_1e21_V_per_m2": -1.36, "asymmetry": 0.26}, "C12": {"Vzz_1e21_V_per_m2": 3.21, "asymmetry": 0.28}, "C13": {"Vzz_1e21_V_per_m2": -2.66, "asymmetry": 0.52}, "C14": {"Vzz_1e21_V_per_m2": 5.15, "asymmetry": 0.03}, "H1": {"Vzz_1e21_V_per_m2": 2.7, "asymmetry": 0.05, "isotope": "2H", "quadrupole_coupling_size_MHz": 0.187, "highest_NQR_line_MHz": 0.143}, "H2": {"Vzz_1e21_V_per_m2": 2.66, "asymmetry": 0.02, "isotope": "2H", "quadrupole_coupling_size_MHz": 0.184, "highest_NQR_line_MHz": 0.139}, "H3": {"Vzz_1e21_V_per_m2": 2.63, "asymmetry": 0.05, "isotope": "2H", "quadrupole_coupling_size_MHz": 0.182, "highest_NQR_line_MHz": 0.138}, "H4": {"Vzz_1e21_V_per_m2": 2.74, "asymmetry": 0.05, "isotope": "2H", "quadrupole_coupling_size_MHz": 0.19, "highest_NQR_line_MHz": 0.144}, "H5": {"Vzz_1e21_V_per_m2": 2.79, "asymmetry": 0.03, "isotope": "2H", "quadrupole_coupling_size_MHz": 0.193, "highest_NQR_line_MHz": 0.146}, "H6": {"Vzz_1e21_V_per_m2": 2.8, "asymmetry": 0.04, "isotope": "2H", "quadrupole_coupling_size_MHz": 0.194, "highest_NQR_line_MHz": 0.147}, "H7": {"Vzz_1e21_V_per_m2": 2.93, "asymmetry": 0.03, "isotope": "2H", "quadrupole_coupling_size_MHz": 0.202, "highest_NQR_line_MHz": 0.153}, "H8": {"Vzz_1e21_V_per_m2": 2.74, "asymmetry": 0.08, "isotope": "2H", "quadrupole_coupling_size_MHz": 0.189, "highest_NQR_line_MHz": 0.146}, "H9": {"Vzz_1e21_V_per_m2": 2.82, "asymmetry": 0.07, "isotope": "2H", "quadrupole_coupling_size_MHz": 0.195, "highest_NQR_line_MHz": 0.149}, "H10": {"Vzz_1e21_V_per_m2": 3.51, "asymmetry": 0.16, "isotope": "2H", "quadrupole_coupling_size_MHz": 0.242, "highest_NQR_line_MHz": 0.192}, "H11": {"Vzz_1e21_V_per_m2": 2.79, "asymmetry": 0.04, "isotope": "2H", "quadrupole_coupling_size_MHz": 0.193, "highest_NQR_line_MHz": 0.147}, "H12": {"Vzz_1e21_V_per_m2": 2.81, "asymmetry": 0.09, "isotope": "2H", "quadrupole_coupling_size_MHz": 0.194, "highest_NQR_line_MHz": 0.15}, "H13": {"Vzz_1e21_V_per_m2": 2.64, "asymmetry": 0.02, "isotope": "2H", "quadrupole_coupling_size_MHz": 0.183, "highest_NQR_line_MHz": 0.138}, "H14": {"Vzz_1e21_V_per_m2": 2.78, "asymmetry": 0.1, "isotope": "2H", "quadrupole_coupling_size_MHz": 0.192, "highest_NQR_line_MHz": 0.149}, "O1": {"Vzz_1e21_V_per_m2": -14.2, "asymmetry": 0.03, "isotope": "17O", "quadrupole_coupling_size_MHz": 8.79, "highest_NQR_line_MHz": 2.64}, "O2": {"Vzz_1e21_V_per_m2": -15.3, "asymmetry": 0.2, "isotope": "17O", "quadrupole_coupling_size_MHz": 9.47, "highest_NQR_line_MHz": 2.82}, "O3": {"Vzz_1e21_V_per_m2": -21.0, "asymmetry": 0.87, "isotope": "17O", "quadrupole_coupling_size_MHz": 13.0, "highest_NQR_line_MHz": 3.5}, "O4": {"Vzz_1e21_V_per_m2": -21.2, "asymmetry": 0.88, "isotope": "17O", "quadrupole_coupling_size_MHz": 13.1, "highest_NQR_line_MHz": 3.54}, "O5": {"Vzz_1e21_V_per_m2": 15.5, "asymmetry": 0.31, "isotope": "17O", "quadrupole_coupling_size_MHz": 9.61, "highest_NQR_line_MHz": 2.83}, "O6": {"Vzz_1e21_V_per_m2": -22.5, "asymmetry": 0.51, "isotope": "17O", "quadrupole_coupling_size_MHz": 13.9, "highest_NQR_line_MHz": 4.0}, "O7": {"Vzz_1e21_V_per_m2": -21.4, "asymmetry": 0.69, "isotope": "17O", "quadrupole_coupling_size_MHz": 13.3, "highest_NQR_line_MHz": 3.7}, "N1": {"Vzz_1e21_V_per_m2": -9.96, "asymmetry": 0.16, "Vzz_axis": "at 85° to its shortest bond (to C)", "isotope": "14N", "quadrupole_coupling_size_MHz": 4.92, "highest_NQR_line_MHz": 3.89}, "N2": {"Vzz_1e21_V_per_m2": -2.3, "asymmetry": 0.65, "Vzz_axis": "at 61° to its shortest bond (to O)", "isotope": "14N", "quadrupole_coupling_size_MHz": 1.14, "highest_NQR_line_MHz": 1.04}, "N3": {"Vzz_1e21_V_per_m2": -8.71, "asymmetry": 0.28, "Vzz_axis": "at 87° to the line to its nearest atom, an H", "isotope": "14N", "quadrupole_coupling_size_MHz": 4.3, "highest_NQR_line_MHz": 3.53}, "N4": {"Vzz_1e21_V_per_m2": -3.13, "asymmetry": 0.14, "Vzz_axis": "at 61° to its shortest bond (to O)", "isotope": "14N", "quadrupole_coupling_size_MHz": 1.55, "highest_NQR_line_MHz": 1.22}}}, "structure": {"cell": {"a": 6.229, "b": 7.795, "c": 15.192, "beta": 89.55}, "sites": [["C", "2a", 0.0365, 0.0022, 0.3183], ["C", "2a", 0.0551, 0.3087, 0.2671], ["C", "2a", 0.0862, 0.8397, 0.2653], ["C", "2a", 0.1372, 0.8543, 0.6777], ["C", "2a", 0.1426, 1, 0.4088], ["C", "2a", 0.2511, 0.8367, 0.9284], ["C", "2a", 0.2501, 0.6852, 0.9783], ["C", "2a", 0.2533, 0.9942, 0.969], ["C", "2a", 0.2602, -0.003, 0.0614], ["C", "2a", 0.256, 0.6866, 0.0705], ["C", "2a", 0.2662, 0.8434, 0.1107], ["C", "2a", 0.2797, 0.8888, 0.2059], ["C", "2a", 0.2889, 0.0885, 0.2062], ["C", "2a", 0.3467, 0.1547, 0.5115], ["H", "2a", 0.0486, 0.3099, 0.7772], ["H", "2a", 0.0974, 0.8523, 0.6078], ["H", "2a", 0.1361, 0.5103, 0.6691], ["H", "2a", 0.1186, 0.7285, 0.3065], ["H", "2a", 0.1896, 0.9826, 0.6957], ["H", "2a", 0.2693, 0.7642, 0.6876], ["H", "2a", 0.2496, 0.8281, 0.8575], ["H", "2a", 0.2217, 0.1871, 0.5591], ["H", "2a", 0.2527, 0.1122, 0.9316], ["H", "2a", 0.273, 0.2579, 0.0936], ["H", "2a", 0.2552, 0.5689, 0.1081], ["H", "2a", 0.4647, 0.2569, 0.5072], ["H", "2a", 0.4396, 0.1386, 0.2321], ["H", "2a", 0.4234, 0.0342, 0.5292], ["O", "2a", 0.1201, 0.8811, 0.4593], ["O", "2a", 0.1598, 0.4163, 0.2257], ["O", "2a", 0.2401, 0.3909, 0.9772], ["O", "2a", 0.257, 0.524, 0.8521], ["O", "2a", 0.2528, 0.1421, 0.4252], ["O", "2a", 0.4385, 0.1864, 0.7804], ["O", "2a", 0.4685, 0.3829, 0.6805], ["N", "2a", 0.1086, 0.1399, 0.2615], ["N", "2a", 0.2487, 0.5254, 0.9339], ["N", "2a", 0.2651, 0.135, 0.1148], ["N", "2a", 0.4783, 0.8134, 0.2506]], "relaxed_in": "r²SCAN+rVV10", "starting_structure": "a measured one from the Crystallography Open Database"}, "ground_state": {"method": "r²SCAN+rVV10", "program": "dft", "energy_above_hull_meV_per_atom": 372, "magnetic_order": "none"}, "notes_on_the_results": {"notes": ["By Löwdin's projections, N1's p orbital along the axis of Vzz holds 1.61 electrons, and the two across it 1.17 each on average; N3's p orbital along the axis of Vzz holds 1.63 electrons, and the two across it 1.22 each on average; N4's p orbital along the axis of Vzz holds 1.14 electrons, and the two across it 1.04 each on average. These counts move charge from anions to cations, so they compare only between sites with like neighbours, and to about 0.03 electron. In our tests such counts followed large changes of a gradient, but not always those of about 10%.", "Where the asymmetry is near 1, Vzz's sign and axis say little.", "The remaining notes are on the crystal's structure and ground state.", "In our tests on crystals of molecules, so narrow a gap in r²SCAN+rVV10 was typically 25 to 40% narrower than HSE06's, which may itself be too narrow."]}, "run_times": {"this_property": ["r²SCAN+rVV10 single point with electric field gradients (78 atoms, 60 k-points): 61 s on 16 vCPUs (Intel Xeon).", "r²SCAN+rVV10 single point (78 atoms, 60 k-points): 83 s on 16 vCPUs (Intel Xeon).", "Together these used 38 vCPU-minutes."]}}